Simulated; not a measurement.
{"series": "Loss of NMe2 from MI(NMe2)3 as a radical, in the gas", "what_changes": "the central atom, M", "about": "These values are gathered from the members' own records, and the series may have further members that aren't given here. A pair of members is compared in the methods that have both. The methods disagree on it if two put it in opposite orders, each by more than any stated margin, and it's otherwise too close to tell if one is within that margin. Signs are counted likewise. A percentage is null where the mean size is within the margin. Agreement between methods doesn't show that they're right.", "quantities": [{"quantity": "the reaction's enthalpy at 298 K, in kJ/mol", "methods_and_checks": [{"for": ["TiI(NMe2)3", "ZrI(NMe2)3", "HfI(NMe2)3"], "about": "Single points, in Gaussian bases, on PBE0-D3(BJ) structures, with shared vibrational and spin–orbit terms. CCSD(T) is in a triple-zeta basis, with MP2's correction to quadruple zeta. A member may never have been made. The check that follows covers only the members that are marked as within it. On 30 measured transition metals' bond enthalpies (nearly all to F, Cl or methyl, and none of them to Zr or Hf), ωB97M-V is off by a mean of 18 kJ/mol (4.8%), and passes the marks that were set beforehand."}, {"for": ["SiI(NMe2)3"], "about": "Single points, in Gaussian bases, on PBE0-D3(BJ) structures, with shared vibrational and spin–orbit terms. CCSD(T) is in a triple-zeta basis, with MP2's correction to quadruple zeta. A member may never have been made. The check that follows covers only the members that are marked as within it. On 36 measured main-group bond enthalpies (nearly all to H, halogens or alkyls, and none of them to Ga or In), ωB97M-V is off by a mean of 10 kJ/mol (3.1%), and passes the marks that were set beforehand."}], "members": [{"member": "TiI(NMe2)3", "note": "ωB97M-V's reaction energy is 44 kJ/mol below CCSD(T)'s 372 (both electronic), so the main value is unsure.", "ωB97M-V": 316.6, "PBE0-D3(BJ)": 319.6, "r²SCAN-D4": 332.7, "ωB97M(2)": 352.8, "CCSD(T)": 360.4}, {"member": "ZrI(NMe2)3", "ωB97M-V": 382.1, "PBE0-D3(BJ)": 368.0, "r²SCAN-D4": 359.7, "ωB97M(2)": 389.9, "CCSD(T)": 390.2}, {"member": "HfI(NMe2)3", "ωB97M-V": 409.5, "PBE0-D3(BJ)": 392.6, "r²SCAN-D4": 383.2, "ωB97M(2)": 418.4, "CCSD(T)": 417.3}, {"member": "SiI(NMe2)3", "ωB97M-V": 404.7, "PBE0-D3(BJ)": 375.4, "r²SCAN-D4": 358.0, "ωB97M(2)": 405.5, "CCSD(T)": 402.2}], "agreement": {"margin": 4.0, "all methods": {"on_each_member's_sign": {"agree": 4, "disagree": 0}, "on_each_pair's_order": {"agree": 5, "disagree": 0, "too_close_to_tell": 1}}, "PBE0-D3(BJ) against ωB97M-V": {"on_each_member's_sign": {"agree": 4, "disagree": 0}, "on_each_pair's_order": {"agree": 6, "disagree": 0}, "mean_difference": -14.3, "mean_absolute_difference_as_percent_of_the_mean_size": 4.2, "mean_absolute_difference_in_changes_between_members_as_percent_of_their_mean_size": 33.1}, "r²SCAN-D4 against ωB97M-V": {"on_each_member's_sign": {"agree": 4, "disagree": 0}, "on_each_pair's_order": {"agree": 5, "disagree": 0, "too_close_to_tell": 1}, "mean_difference": -19.8, "mean_absolute_difference_as_percent_of_the_mean_size": 7.4, "mean_absolute_difference_in_changes_between_members_as_percent_of_their_mean_size": 63.8}, "ωB97M(2) against ωB97M-V": {"on_each_member's_sign": {"agree": 4, "disagree": 0}, "on_each_pair's_order": {"agree": 6, "disagree": 0}, "mean_difference": 13.4, "mean_absolute_difference_as_percent_of_the_mean_size": 3.5, "mean_absolute_difference_in_changes_between_members_as_percent_of_their_mean_size": 35.6}, "CCSD(T) against ωB97M-V": {"on_each_member's_sign": {"agree": 4, "disagree": 0}, "on_each_pair's_order": {"agree": 6, "disagree": 0}, "mean_difference": 14.3, "mean_absolute_difference_as_percent_of_the_mean_size": 4.1, "mean_absolute_difference_in_changes_between_members_as_percent_of_their_mean_size": 46.2}}}, {"quantity": "the length of the bond that breaks, in Å", "methods_and_checks": ["Relaxed in PBE0-D3(BJ), in the DFT code. On 33 measured gas-phase bond lengths, PBE0-D3(BJ) is off by a mean of 0.009 Å (0.5%), and passes the marks that were set beforehand."], "members": [{"member": "TiI(NMe2)3", "PBE0-D3(BJ)": 1.868}, {"member": "ZrI(NMe2)3", "PBE0-D3(BJ)": 2.016}, {"member": "HfI(NMe2)3", "PBE0-D3(BJ)": 2.004}, {"member": "SiI(NMe2)3", "PBE0-D3(BJ)": 1.702}]}]}